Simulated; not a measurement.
{"formula": "Ag3Zn4F12", "space_group": "Im-3", "property": "magnetic moments under pressure", "method": {"name": "r²SCAN, from cells of slightly less and more volume with the shape and atoms relaxed, at 0 K", "program": "dft", "known_error": "In our tests of r²SCAN on three strongly magnetic metals, the net moment's fall with pressure was within 12% of the measured one in two of them, but three times too small in YFe₂, and in 29 crystals whose d ln m/d ln V was 1 or more, another meta-GGA found no magnetic order in half, and typically differed by a factor of two in the rest."}, "notes": ["The remaining notes are on the crystal's structure and ground state.", "Without a U, r²SCAN can turn an insulating oxide or halide with moments into a metal.", "r²SCAN can give a metal moments that are too large, or that the real one lacks, and can choose the wrong order."], "caution": "The crystal's structure or ground state is in some doubt; see the notes after the results.", "structure": {"cell": {"a": 7.877}, "sites": [["Ag", "6b", 0, 0.5, 0.5], ["Zn", "8c", 0.25, 0.25, 0.25], ["F", "24g", 0, 0.2091, 0.2969]], "relaxed_in": "r²SCAN", "starting_structure": "a calculated one from the Alexandria database"}, "values": {"log_moment_slope_with_log_volume": 0.04, "hydrostatic_bulk_modulus_GPa": 102}, "ground_state": {"method": "r²SCAN", "program": "dft", "energy_above_hull_meV_per_atom": 21, "magnetic_order": "ferromagnetic", "kind_of_order_is_decided_in_this_method": false}, "notes_on_the_results": {"notes": ["With 2% less and more volume (steps of 0.02 in ln V), and the shape and atoms relaxed, in the same magnetic order, the pressure changes by +2.13 and −1.94 GPa, which is a bulk modulus of 102 GPa.", "The integral of the spin density's size, which is 0.06 μB per atom, changes by −0.07% when squeezed and by +0.08% when stretched, so d ln m/d ln V is 0.04. The net moment doesn't change.", "The remaining notes are on the crystal's structure and ground state.", "The magnetic order is undecided, since the lowest states are too close to rank with confidence."]}, "run_times": {"this_property": ["r²SCAN relaxation in a fixed cell, 3 runs (19 atoms, 8×8×8 k-mesh, spin-polarised, 3 steps): 23 to 57 s each on 16 vCPUs, summing to 2.2 min."]}}